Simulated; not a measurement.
{"formula": "AgTe2S4", "space_group": "C2/m", "property": "orbital make-up of the electronic states", "method": {"name": "r²SCAN+rVV10, with Löwdin's projections of the states", "program": "our DFT code", "known_error": "In our tests on 61 crystals, our DFT code and VASP agreed within 0.05 eV on a centre and 1 point on a share nine times in ten, but another choice of orbitals often changes a share by 10 to 60% of itself, and typically moves a centre by 0.1 eV, or by 0.3 for an early metal's d and 0.7 for a metal's p."}, "notes": ["Our DFT code projects the states on free atoms' orbitals, made orthogonal by Löwdin's method, and our own script averages over energy, so counts and shares are approximate.", "A shell's centre is the mean energy of the middle 80% of its filled states, over all its element's atoms, and its marks are the means around their 10% and 90% points. Its count includes its share of the bonds, so a formally empty shell has one too.", "Energies are from the Fermi level, and states are counted down to −12 eV, or −17 for Te 5s, Te 5p and S 3p. A shell may have gaps between its marks, so its centre is a mean and needn't be a level. Weight in a distant band can pull a mark far out, and the centre too.", "Densities of states are of both spins, and are converged to about 5%, except beside narrow peaks and in dips. Those at the Fermi level are averaged over about 0.1 eV, so beside a steep edge they take in its tail.", "The rest of the states lies in shells that aren't named, such as most elements' outer s, or in no orbital, as between the atoms. Most metals' empty p shells aren't projected on, so their neighbours' counts and shares take in part of that weight.", "These states are calculated without spin–orbit coupling, which would split Te 5p.", "The remaining notes are on the crystal's structure and ground state.", "r²SCAN+rVV10 puts Cu's and Ag's filled d levels too high, so such a compound's gap is typically 0.6 to 1.1 eV too narrow, and can close."], "values": {"filled_shells": {"Ag 4d": {"electrons_per_atom": 9.8, "centre_eV": -3.87, "lower_mark_eV": -5.1, "upper_mark_eV": -2.0}, "Te 5s": {"electrons_per_atom": 2.0, "centre_eV": -11.4, "lower_mark_eV": -15.3, "upper_mark_eV": -2.7}, "Te 5p": {"electrons_per_atom": 3.1, "centre_eV": null, "lower_mark_eV": null, "upper_mark_eV": -1.5}, "S 3p": {"electrons_per_atom": 4.6, "centre_eV": -3.21, "lower_mark_eV": -6.4, "upper_mark_eV": -0.9}}, "states_at_the_fermi_level_per_eV_per_atom": 0.031, "mean_states_per_eV_per_atom_in_ranges_from_the_fermi_level": {"−1.5 to 0 eV": 0.52, "−0.3 to 0 eV": 0.26, "0 to 0.3 eV": 0.013, "0 to 1.5 eV": 0.21}, "shares_at_the_fermi_level_percent": {"Te 5p": 45, "S 3p": 42, "Te 5s": 4, "Ag 4d": 4, "the rest": 5}, "states_at_the_fermi_level_per_eV_per_atom_of_its_element": {"Ag 4d": 0.008, "Te 5s": 0.004, "Te 5p": 0.049, "S 3p": 0.023}}, "structure": {"cell": {"a": 14.008, "b": 7.582, "c": 7.349, "beta": 110.97}, "sites": [["Ag", "4i", 0.4378, 0, 0.7878], ["Te", "2a", 0, 0, 0], ["Te", "2c", 0, 0, 0.5], ["Te", "4e", 0.25, 0.25, 0], ["S", "4i", 0.2041, 0, 0.2188], ["S", "4i", 0.263, 0, 0.7604], ["S", "8j", 0.0453, 0.2441, 0.7782]], "relaxed_in": "r²SCAN+rVV10", "starting_structure": "a calculated one from the Alexandria database"}, "ground_state": {"method": "r²SCAN+rVV10", "program": "our DFT code", "energy_above_hull_meV_per_atom": 133, "magnetic_order": "none"}, "notes_on_the_results": {"notes": ["Part of Te 5p lies far down, among the s bands, which pull its lower mark down to −11.2 eV, and can pull its centre too, which comes out at −5.02 eV, so neither is given as a value.", "Within 1.5 eV of the Fermi level the density of states, per eV and atom and averaged over about 0.1 eV, is highest (0.85) at −1.35 eV. Within 1.5 eV of the Fermi level it is lowest (0.013) at +0.15 eV."]}, "run_times": {"this_property": ["Our DFT code, r²SCAN+rVV10 single point with density of states (14 atoms, 180 k-points, 10×10×10 k-mesh for the density of states): 56 s on 16 vCPUs (AMD EPYC)."]}}